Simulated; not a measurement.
{"step": "Al(CH3CH(CH2)CH3)* → Al* + CH3CH(CH2)CH3*", "covered_by": "Al*, 16 in the cell, or 13.8 a nm²", "abbreviations": {"CH3CH(CH2)CH3": "isobutyl, C4H9"}, "face": "Al₃Sc(111)", "about": "Part of a network of reactions for the thermal atomic layer deposition of Al3Sc on itself. The slab was cut from the crystal at rev-vdW-DF2's lattice (a = 4.094 Å), and is 7.3 Å thick, with its lowest 50% of atoms held and Al and Sc outermost. In rev-vdW-DF2 it had the lowest surface energy of 9 endings of 5 low-index faces that aren't polar, each in its smallest cell, at chemical potentials midway between those of the film's equilibria with its two neighbouring solids. In rev-vdW-DF2's tests of this slab with Cl, CO and an adatom, a finer k-mesh than the energies' moved an energy of adsorption by up to 0.03 eV (2.3%), a wider cell (where the site was the same) by 0.04 eV (2.8%), and more held layers by 0.11 eV (7.6%), where the percentages are of those energies' mean size.", "method": "Plane-wave PAW DFT in our DFT code. rev-vdW-DF2 made the structures and vibrations, from starts that learned potentials proposed, and r²SCAN+rVV10, optB88-vdW and RPBE are single points on those structures. optB88-vdW is close kin to rev-vdW-DF2, so their agreement shows little. RPBE has no dispersion, so it binds large fragments too weakly, to the slab and to each other. A star marks what is adsorbed. Energies are electronic, with no zero-point energy unless they say so. PET-MAD ran with D3 dispersion. The slab is Al48Sc16, with its lowest 32 atoms held, in a cell of 1.16 nm² by 30 Å, with a dipole correction. Its k-mesh is 2×2 shifted for structures and 3×3 shifted for energies, which are extrapolated from a Gaussian smearing of 0.2 eV. Each energy had a search for lower electronic states. rev-vdW-DF2's also tested for a magnet, and the other methods have spin only where it found one. In a bond or a structure the slab's atoms are marked (s) and the layer's (l), and z is from the slab's highest atom under the layer alone. Atoms count as bonded within 1.22 times the sum of their covalent radii plus 0.1 Å, and hollows of different stacking aren't told apart. Wavenumbers are with the slab held still, so by the reduced mass the stretch of a bond to one of its atoms is too low, by up to about half where that atom is much the lighter. The layer is held still too, so the stretch of a heavy atom's bond to one of its light atoms can be several times too low. The layer serves as the surface. Its atoms stay near their places in the lowest arrangement found in which all touch the slab, and none of the slab's moves by over about 1.8 Å. Each energy is taken against that layer alone. Whatever the equation names is added to the whole layer. Whether such a layer would form, or last at a process's temperature, isn't tested here. Each reactant and product is at its lowest found, in a cell of its own with the whole layer.", "the_layer_alone_in_rev-vdW-DF2": {"copies_by_their_bonds": {"Al to 2 Al and 1 Sc": 12, "Al to 3 Al": 4}, "contacts_of_bonding_length_between_copies": {"Al–Al": 48}}, "search": "The learned potential PET-MAD began 18 scans and 40 guesses with the bonds half made, and refined the lowest. DFT tried 3 of its lowest paths, and a lower one may exist. Moves between sites are taken to be faster than the step.", "known_errors": ["Against 15 barriers of small molecules on Ru, Rh, Ir and NiAl, derived from measurements (three are those of functionals that match molecular beams, one of them RPBE), the mean absolute error was 0.41 eV (46% of the mean size) in rev-vdW-DF2, 0.50 (55%) in r²SCAN+rVV10, 0.35 (39%) in optB88-vdW and 0.16 (18%) in RPBE. On average rev-vdW-DF2 put the 7 from the gas 0.56 eV (77%) too low, the 5 splittings on the surface 0.29 eV (31%) too low and the 3 recombinations 0.28 eV (22%) too high. In rev-vdW-DF2, 29 differences between them of over 0.2 eV (0.87 on average) were 58% off, and 86% had the right sign. So rev-vdW-DF2 missed our pass mark (0.2 eV and 25%, with differences under 50% off and 85% right in sign). RPBE met it. Trends between faces are barely tested. No measured case had a halogen, a precursor or a large ligand, or was on Mo or a silicide.", "In all 26 whole reactions that were checked against tabulated enthalpies (of metal halides, carbonyls and RuO₄), all four methods put the way from the gaseous precursor to the film too far uphill, by a mean 1.6 to 1.9 eV a molecule (47% to 57% of the mean size). Their spread doesn't show this error, and how it's shared among the steps is unknown.", "That check is of clean faces. Among spectators only two values were checked, water's binding among O on Ru and CO's barrier to burning among O on Rh (with 0.44 of a layer, against the measured 0.5), and the mean absolute error was 0.18 eV (20% of the mean size) in rev-vdW-DF2, 0.33 (37%) in r²SCAN+rVV10, 0.18 (21%) in optB88-vdW and 0.27 (30%) in RPBE. These are too few for a pass.", "A lower arrangement may exist. A fragment that is no step's reactant has seldom had such a start.", "Of 161 random states and tops on covered faces, a search twice as long from another seed found one lower by over 0.1 eV for 29 (18%), by 1.12 eV at most, and only a higher one for 25. It found one for 1 of the 2 that had none.", "In 14 random cases with no spin in the narrower cells, VASP's r²SCAN+rVV10 gave the saddles' heights over their two ends within 0.008 eV of this program's on average (1.0% of their mean size), and 0.04 eV at worst."], "outcome": "The top is a saddle that was converged on DFT's forces, with a negative curvature along its mode. DFT relaxations from its two sides gave the structures before and after it. Those could stop at 0.05 eV/Å, so either may be a shelf and no true minimum.", "top_above_the_reactants_eV": {"covered": {"rev-vdW-DF2": 0.84, "r²SCAN+rVV10": 1.03, "optB88-vdW": 0.83, "RPBE": 0.96, "range": "0.20 eV, 22% of their mean size (0.20 eV without RPBE)"}, "clean": {"rev-vdW-DF2": 1.19, "r²SCAN+rVV10": 1.37, "optB88-vdW": 1.19, "RPBE": 1.35}}, "top_above_the_products_eV": {"covered": {"rev-vdW-DF2": 0.44, "r²SCAN+rVV10": 0.56, "optB88-vdW": 0.43, "RPBE": 0.33, "range": "0.23 eV, 52% of their mean size (0.13 eV without RPBE)"}, "clean": {"rev-vdW-DF2": 0.92, "r²SCAN+rVV10": 1.06, "optB88-vdW": 0.87, "RPBE": 0.75}}, "reaction_energy_eV": {"covered": {"rev-vdW-DF2": 0.4, "r²SCAN+rVV10": 0.47, "optB88-vdW": 0.4, "RPBE": 0.63, "range": "0.23 eV, 48% of their mean size (0.07 eV without RPBE)", "signs": "agree"}, "clean": {"rev-vdW-DF2": 0.27, "r²SCAN+rVV10": 0.3, "optB88-vdW": 0.32, "RPBE": 0.59}}, "rise_of_the_top_from_the_clean_face_eV": {"rev-vdW-DF2": -0.07, "r²SCAN+rVV10": 0.08, "optB88-vdW": -0.1, "RPBE": -0.15, "range": "0.23 eV, of values near zero (0.18 eV without RPBE)", "signs": "differ"}, "rates": {"about": "By transition-state theory, at kT/h over the highest in free energy of the top and the two sides, with no tunnelling, diffusion or count of equivalent paths. Where two fragments meet, a constant is per site, and is to be multiplied by both coverages. The adsorbate's atoms vibrate harmonically on a rigid slab, with imaginary modes and those under 50 cm⁻¹ raised to that, which understates the entropy of what is loosely bound. They leave out the layer's own vibrations and the entropy of its arrangements.", "°C": [200, 300, 400], "forward": {"rev-vdW-DF2_zero_point_change_to_the_top_eV": -0.05, "rev-vdW-DF2_prefactor_over_the_top_at_300_°C_per_s": "2.3e+12", "log10_rate_constant_per_s": {"rev-vdW-DF2": [3.9, 5.4, 6.5], "r²SCAN+rVV10": [1.9, 3.7, 5.0], "optB88-vdW": [4.0, 5.4, 6.5], "RPBE": [2.6, 4.3, 5.5], "range": [2.1, 1.7, 1.5], "range_without_RPBE": [2.1, 1.7, 1.5]}}, "backward": {"rev-vdW-DF2_zero_point_change_to_the_top_eV": -0.02, "rev-vdW-DF2_prefactor_over_the_top_at_300_°C_per_s": "2.9e+12", "log10_rate_constant_per_s": {"rev-vdW-DF2": [8.1, 8.8, 9.4], "r²SCAN+rVV10": [6.8, 7.8, 8.5], "optB88-vdW": [8.1, 8.9, 9.4], "RPBE": [9.2, 9.7, 10.2], "range": [2.4, 1.9, 1.7], "range_without_RPBE": [1.3, 1.1, 0.9]}}}, "in_rev-vdW-DF2": {"apart": {"Al(CH3CH(CH2)CH3)*": "Al to 3 Al", "Al*": "Al to 3 Al", "CH3CH(CH2)CH3*": "C to 1 Al"}, "along_the_path": {"before": {"eV_against_the_top_on_the_structures_mesh": -0.77, "parting_Al1–C2_Å": 1.99, "bonded": "Al to 4 Al"}, "top": {"eV_against_the_top_on_the_structures_mesh": 0.0, "parting_Al1–C2_Å": 2.28, "bonded": "Al to 3 Al; C to 1 Al"}, "after": {"eV_against_the_top_on_the_structures_mesh": -0.48, "parting_Al1–C2_Å": 3.94, "bonded": "Al to 3 Al; C to 1 Al"}}, "at_the_top": {"bonds_to_the_slab_Å": {"Al1–Al(l)": [2.6, 2.61, 2.65], "C2–Al(l)": [2.23]}, "own_bonds_Å": {"Al1–C2": 2.28, "C2–C5": 1.54, "C5–C7": 1.53, "C5–C11": 1.53}, "bader_charge_e": -0.4, "bader_charges_e": {"Al1": 0.44, "C2": -0.82, "C5": 0.08, "C7": 0.01, "C11": 0.02}, "work_function_eV": {"the_layer_alone": 4.29, "with_it": 3.95}, "wavenumbers_cm-1": "25i 24 41 83 113 151 198 221 237 241 274 359 385 467 494 793 895 917 937 959 1035 1140 1149 1170 1293 1304 1344 1355 1368 1426 1437 1447 1450 2816 2841 2853 2912 2925 2970 2989 2995 2997", "structure_Å": "Al1 0.00 0.00 4.44; C2 0.03 2.09 5.37; H3 0.57 1.51 6.15; H4 0.75 2.93 5.24; C5 -1.29 2.62 5.95; H6 -1.82 3.17 5.14; C7 -2.21 1.50 6.41; H8 -2.47 0.82 5.58; H9 -3.16 1.90 6.81; H10 -1.74 0.90 7.21; C11 -1.03 3.62 7.08; H12 -1.97 4.05 7.46; H13 -0.51 3.13 7.92; H14 -0.40 4.46 6.74; Al(l) 0.11 2.32 3.15; Al(l) 1.62 -0.10 2.40; Al(l) -1.57 -0.08 2.37"}}, "notes": ["The equation's Al* is a further atom on the whole layer, which is often bound more weakly than the layer's own, and its coverage isn't the layer's."], "run_times": ["a search for a fragment's layers with the learned potential PET-MAD (84 atoms): 1,716 s on 16 vCPUs (AMD EPYC).", "anneals by molecular dynamics, and relaxations with a learned potential, and not DFT (80 atoms): 52 s on one shared H100.", "relaxations with a learned potential, and not DFT (80 atoms): 1 s on one shared H100.", "rev-vdW-DF2 relaxation of a slab in our DFT code, 4 runs (80 atoms): 39 to 155 s each on 16 vCPUs (AMD EPYC, Intel Xeon).", "rev-vdW-DF2 single point on a slab in our DFT code, with a search for lower electronic states, 4 runs (80 to 94 atoms): 19 to 259 s each on 16 vCPUs (AMD EPYC).", "a search for a fragment's poses with the learned potential PET-MAD (94 atoms): 902 s on 16 vCPUs (Intel Xeon).", "a search for a step's saddles with the learned potential PET-MAD (94 atoms): 2,161 s on 16 vCPUs (Intel Xeon).", "rev-vdW-DF2 search for a saddle and its ends in our DFT code, with the learned potential PET-MAD choosing the steps (94 atoms): 817 s on 16 vCPUs (AMD EPYC).", "r²SCAN+rVV10 single point on a slab in our DFT code, with a search for lower electronic states, 2 runs (80 to 94 atoms): 161 to 468 s each on 16 vCPUs (Intel Xeon).", "optB88-vdW single point on a slab in our DFT code, with a search for lower electronic states, 2 runs (80 to 94 atoms): 39 to 71 s each on 16 vCPUs (AMD EPYC, Intel Xeon).", "RPBE single point on a slab in our DFT code, with a search for lower electronic states, 2 runs (80 to 94 atoms): 49 to 71 s each on 16 vCPUs (Intel Xeon).", "rev-vdW-DF2 force constants of an adsorbate by finite differences in our DFT code, 3 runs (94 atoms): 491 to 1,161 s each on 16 vCPUs (AMD EPYC, Intel Xeon)."]}